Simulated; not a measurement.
{"formula": "C19H12N2O2S", "space_group": "P-1", "property": "spin–orbit splittings at the band edges", "method": {"name": "r²SCAN with spin–orbit coupling", "program": "dft", "known_error": "In our tests on 11 semiconductors with no atom heavier than tellurium, r²SCAN's split-off energies were typically 5% under the measured ones (in Carrier and Wei, arXiv:cond-mat/0403409), while its gaps are usually too narrow, and its spin splittings have had only one test against measurement (Sakano et al., arXiv:1205.3005)."}, "notes": ["The bands, and so the gap, were made self-consistent with spin–orbit coupling, with no atom moved.", "The crystal has an inversion, which with time reversal keeps every level twofold, so no band's spins are split.", "Coordinates of k are in the reciprocal axes of the conventional cell."], "caution": "The crystal's structure or ground state is in some doubt; see the notes after the results.", "structure": {"cell": {"a": 7.138, "b": 9.32, "c": 12.166, "alpha": 102.13, "beta": 97.29, "gamma": 111.78}, "sites": [["C", "2i", 0.002, 0.031, 0.2846], ["C", "2i", 0.0334, 0.9316, 0.3493], ["C", "2i", 0.0407, 0.2316, 0.7007], ["C", "2i", 0.1063, 0.0303, 0.8317], ["C", "2i", 0.1494, 0.295, 0.8158], ["C", "2i", 0.1822, 0.1969, 0.88], ["C", "2i", 0.2634, 0.7038, 0.0795], ["C", "2i", 0.2684, 0.5837, 0.1301], ["C", "2i", 0.2949, 0.6613, 0.5527], ["C", "2i", 0.3454, 0.8261, 0.5768], ["C", "2i", 0.3546, 0.5961, 0.637], ["C", "2i", 0.3573, 0.863, 0.1467], ["C", "2i", 0.3692, 0.6225, 0.245], ["C", "2i", 0.3677, 0.0135, 0.122], ["C", "2i", 0.4628, 0.9018, 0.2628], ["C", "2i", 0.4556, 0.9239, 0.6867], ["C", "2i", 0.4635, 0.6937, 0.7477], ["C", "2i", 0.4709, 0.7822, 0.3116], ["C", "2i", 0.4869, 0.143, 0.2286], ["H", "2i", 0.0147, 0.3091, 0.6512], ["H", "2i", 0.1173, 0.9873, 0.4383], ["H", "2i", 0.2095, 0.4234, 0.856], ["H", "2i", 0.1847, 0.6718, 0.99], ["H", "2i", 0.1912, 0.4583, 0.0801], ["H", "2i", 0.2107, 0.5818, 0.4672], ["H", "2i", 0.2687, 0.2467, 0.9686], ["H", "2i", 0.3019, 0.8762, 0.5101], ["H", "2i", 0.3172, 0.4685, 0.6144], ["H", "2i", 0.3662, 0.5271, 0.2832], ["H", "2i", 0.4478, 0.1897, 0.5998], ["H", "2i", 0.5115, 0.6447, 0.8139], ["O", "2i", 0.063, 0.2889, 0.2825], ["O", "2i", 0.1672, 0.2499, 0.4448], ["N", "2i", 0.0832, 0.2002, 0.3415], ["N", "2i", 0.2932, 0.0468, 0.0331], ["S", "2i", 0.1486, 0.9052, 0.9127]], "relaxed_in": "r²SCAN+rVV10", "starting_structure": "a measured one from the Crystallography Open Database"}, "values": {"r²SCAN_gap_without_the_coupling_eV": 1.78, "r²SCAN_gap_with_the_coupling_eV": 1.78, "valence_top_at": "near k = (0.17, −0.42, 0.33)", "conduction_bottom_at": "near k = (−0.58, 0.25, 0.17)", "valence_spin_splitting_meV": 0, "valence_spin_splitting_coefficient_α_eV_Å": 0, "conduction_spin_splitting_meV": 0, "conduction_spin_splitting_coefficient_α_eV_Å": 0}, "ground_state": {"method": "r²SCAN+rVV10", "program": "dft", "energy_above_hull_meV_per_atom": 321, "magnetic_order": "none"}, "notes_on_the_results": {"notes": ["Without the coupling, neither edge is a threefold level that lies clear of the other bands, so no split-off energy is given.", "The remaining notes are on the crystal's structure and ground state.", "In our tests on crystals of molecules, so narrow a gap in r²SCAN+rVV10 was typically 25 to 40% narrower than HSE06's, which may itself be too narrow."]}, "run_times": {"this_property": ["r²SCAN single point, 2 runs (72 atoms): 9 s (18 k-points) and 91 s (72 k-points) on 16 vCPUs.", "r²SCAN single point with band energies, 3 runs (72 atoms, 18 k-points): from 21 s (bands at 45 k-points) to 36 s (bands at 62 k-points) on 16 vCPUs, summing to 85 s.", "r²SCAN+SOC single point with band energies (72 atoms, 18 k-points, with a search for the band edges over many further k-points): 38 s on 16 vCPUs (AMD EPYC).", "Together these used 59 vCPU-minutes."]}}